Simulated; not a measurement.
{"formula": "Fe6CoIr", "space_group": "Cmmm", "property": "optical response and colour of a metal", "method": {"name": "r²SCAN", "program": "dft", "known_error": "In our tests on 21 metals, its reflectance near 633 nm missed the measured one by 4 percentage points in the median, but by 19 to 28 in copper, TiN and AuAl₂, and in an earlier test by 38 in VN."}, "notes": ["The spectrum is that of independent particles, without local fields or spin–orbit coupling. The free electrons' damping isn't calculated, but taken as 0.1 eV. The transitions between bands are smeared by 0.1 eV, and their lifetimes, which would smooth peaks and dips, are left out.", "A reflectance is a flat surface's at normal incidence, and the colour is that of its mirror reflection in daylight. They and ε are means over polarisations. The film is free-standing and has that mean ε, and the sunlight is AM1.5G. The sphere is far smaller than the wavelength, and a value for a range is a mean over photon energy. The dip is the lowest clear local minimum from 390 to 750 nm, and its place is only rough.", "These are the figures of the magnetic order that is given, and can change much with that order. The plasma energy and colour can be far off if the moments are false.", "The lowest plasmon is taken as the first energy at which ε₁ rises through zero with an ε₂ under 2, or under 5 if that zero is sharp. The strongest peak of energy loss can lie far higher. Over 8 eV ε₁ often grazes zero, so the plasmon can be many eV wide, and another zero could have counted. Its energy hasn't been tested against measurement.", "The remaining notes are on the crystal's structure and ground state.", "r²SCAN puts the magnetic metals Cr, Fe and Co too low in energy beside many of their compounds, so one that has been made can seem unstable, most of all where that element is among its competing phases.", "The magnetic orders were compared without spin–orbit coupling, which is strong on Ir, and can change which is lowest.", "r²SCAN can give a metal moments that are too large, or that the real one lacks, and can choose the wrong order."], "values": {"unscreened_plasma_energy_of_free_electrons_eV": 4.96, "least_unscreened_plasma_energy_over_polarisations_eV": 4.76, "polarisation_of_plasmon_and_onset": "none, as they are those of the mean ε", "lowest_plasmon_eV": 15.72, "interband_onset_eV": null, "reflectance_percent": {"450 nm": 53, "550 nm": 54, "633 nm": 55, "650 nm": 56}, "permittivity_at_633_nm": {"ε1": -1.1, "ε2": 20}, "dip_in_reflectance": {"wavelength_nm": 410, "reflectance_percent": 51}, "interband_ε2": {"0.5 eV": 73, "0.75 eV": 48, "1 eV": 31, "1.25 eV": 32, "1.5 eV": 25, "2 eV": 20, "3 eV": 17, "5 eV": 6.6}, "plasmonic_quality_−ε1/ε2_at_633_nm": 0.06, "colour_CIELAB": {"L*": 78, "a*": 0, "b*": 1, "C*": 1}, "sunlight_absorbed_by_an_opaque_piece_percent": 39, "daylight_through_a_10_nm_film_percent": 22, "width_of_hyperbolic_range_eV": 0.0, "absorption_of_a_small_sphere_in_water_um2_per_um3": {"400 to 700 nm": 14, "700 to 1350 nm": 5.0}, "mean_interband_ε2_from_800_to_2500_nm": 38}, "structure": {"cell": {"a": 5.774, "b": 8.211, "c": 4.094}, "sites": [["Fe", "4e", 0.25, 0.25, 0], ["Fe", "4h", 0.2388, 0, 0.5], ["Fe", "4j", 0, 0.2521, 0.5], ["Co", "2a", 0, 0, 0], ["Ir", "2b", 0.5, 0, 0]], "relaxed_in": "r²SCAN", "starting_structure": "a calculated one from the Alexandria database"}, "ground_state": {"method": "r²SCAN", "program": "dft", "energy_above_hull_meV_per_atom": 4, "magnetic_order": "ferromagnetic"}, "notes_on_the_results": {"notes": ["The free electrons' plasma energy is 4.96 eV (5.2 along a, 4.8 along b and 4.9 along c). The mean ε₁ first rises through zero at 2.16 eV, but with an ε₂ of 20 that is too damped to count as a plasmon. The lowest zero that is sharp, or has little loss, is the plasmon at 15.72 eV.", "The mean ε₂ of the transitions between bands is already over 1 at 0.3 eV, the lowest energy that is looked at, so no onset is given. A clear window, in which it stays under 1 just above the plasmon, is looked for only where the plasmon lies under 5 eV.", "The absorption of a small sphere of it in water has no strong, clear peak between 0.5 and 5 eV, but rises to 80 μm² per μm³ by 5 eV. The sphere's plasmon needs ε₁ near −3.5 and a small ε₂.", "From 2.00 eV to 2.56 eV, ε₁ is negative for one polarisation and positive for another, and that is the widest of several such stretches. But to count as hyperbolic it has to be larger in size than ε₂ in both, and no such range is 0.05 eV wide. Within that stretch it comes nearest at 2.16 eV, where ε is 0.01 + 21i along a, 0.39 + 20i along b and −0.43 + 20i along c."]}, "run_times": {"this_property": ["r²SCAN single point with independent-particle optics (8 atoms, 864 k-points, 216-point k-mesh for the optics, 149 bands, k·p interpolation between the k-points, spin-polarised): 68 s on 16 vCPUs (AMD EPYC)."]}}